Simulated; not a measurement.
{"formula": "Zn2V2O7", "space_group": "C2/m", "property": "lattice thermal conductivity", "of": {"temperature_K": 300}, "method": {"name": "harmonic phonons by finite displacements in r²SCAN", "program": "Our DFT code for the forces and phonopy 4.13 for the interpolation, with our own scripts for the force constants and sums", "known_error": "In our tests of r²SCAN, 11 of 136 crystals with a measured structure had an imaginary mode, and in 7 crystals whose lowest mode was at 20i to 73i cm⁻¹, VASP's lay within 9 cm⁻¹ of it."}, "notes": ["Wavevectors q are in the reciprocal axes of the conventional cell.", "The remaining notes are on the crystal's structure and ground state.", "In our tests on thirteen oxides of pentavalent V, the gap in r²SCAN was from 13% narrower than the measured one to 30% wider, and more often wider."], "caution": "Some of these results are doubtful; see the notes after them.", "structure": {"cell": {"a": 6.576, "b": 8.436, "c": 4.98, "beta": 105.38}, "sites": [["Zn", "4g", 0, 0.3145, 0], ["V", "4i", 0.2353, 0, 0.4005], ["O", "2c", 0, 0, 0.5], ["O", "4i", 0.4223, 0, 0.7234], ["O", "8j", 0.2224, 0.1672, 0.2091]], "relaxed_in": "r²SCAN", "starting_structure": "a calculated one from the Materials Project"}, "values": {"conductivity_W_per_m_K": null}, "ground_state": {"method": "r²SCAN", "program": "our DFT code", "energy_above_hull_meV_per_atom": 23, "magnetic_order": "none"}, "notes_on_the_results": {"notes": ["No conductivity was calculated, since the Boltzmann equation needs every phonon to be real.", "There are imaginary modes at 5 of the 6 wavevectors that were calculated. The lowest calculated mode is 75i cm⁻¹ at q = (0, 0, 1/2). It has 59% of its kinetic energy on Zn and 39% on O. So the crystal would distort at 0 K, unless zero-point motion prevents it. Heat can make such a structure stable, which harmonic phonons can't show.", "The remaining notes are on the crystal's structure and ground state.", "The crystal lies 23 meV per atom above another structure of this formula, one from the Materials Project in space group C2/c."]}, "run_times": {"this_property": ["Our DFT code, r²SCAN single point, 23 runs (11 atoms, 192 k-points): 14 to 28 s each on 4 vCPUs (AMD EPYC), summing to 9.1 min.", "Our DFT code, r²SCAN single point, 67 runs (22 atoms, 96 k-points): 8 to 27 s each on 16 vCPUs (AMD EPYC), summing to 17 min.", "Our DFT code, r²SCAN DFPT permittivity and Born charges with their ground state (11 atoms, 128 k-points, further k-points of its own for the field's response): 44 s on 4 vCPUs (Intel Xeon Platinum 8259CL).", "phonopy, phonon spectrum and thermal properties from given force constants (11 atoms): 10 s on 4 vCPUs (Intel Xeon).", "phonopy, phonon density of states from given force constants (11 atoms): 4 s on 4 vCPUs (Intel Xeon).", "Together these used 5.1 vCPU-hours."]}}